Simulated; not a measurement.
{"formula": "KTlRuO4", "space_group": "P-1", "property": "orbital make-up of the electronic states", "method": {"name": "r²SCAN+rVV10, with Löwdin's projections of the states", "program": "our DFT code", "known_error": "In our tests on 61 crystals, our DFT code and VASP agreed within 0.05 eV on a centre and 1 point on a share nine times in ten, but another choice of orbitals often changes a share by 10 to 60% of itself, and typically moves a centre by 0.1 eV, or by 0.3 for an early metal's d and 0.7 for a metal's p."}, "notes": ["Our DFT code projects the states on free atoms' orbitals, made orthogonal by Löwdin's method, and our own script averages over energy, so counts and shares are approximate.", "A shell's centre is the mean energy of the middle 80% of its filled states, over all its element's atoms, and its marks are the means around their 10% and 90% points. Its count includes its share of the bonds, so a formally empty shell has one too.", "What a shell has below the lowest energy that is counted, as in the 2s bands of N, O and F, is left out, so its count can be short.", "Energies are from the valence-band top, and states are counted down to −12 eV, or −17 for K 3p and Tl 6s. A shell may have gaps between its marks, so its centre is a mean and needn't be a level. Weight in a distant band can pull a mark far out, and the centre too.", "The shares of the highest filled and the lowest empty state are means over any states that are degenerate with them. Those within 0.3 eV can differ, since a flatter band nearby can outweigh that state.", "The rest of the states lies in shells that aren't named, such as most elements' outer s, or in no orbital, as between the atoms. Most metals' empty p shells aren't projected on, so their neighbours' counts and shares take in part of that weight.", "These states are calculated without spin–orbit coupling, which would split Tl 6p.", "The remaining notes are on the crystal's structure and ground state.", "Without a U, the gap in r²SCAN+rVV10 of a compound with moments on an open d shell can be several times too narrow.", "The magnetic orders were compared without spin–orbit coupling, which is strong on Ru, and can change which is lowest.", "r²SCAN+rVV10 can choose the wrong magnetic order, or give one to a crystal that really has none."], "caution": "The crystal's structure or ground state is in some doubt; see the notes after the results.", "structure": {"cell": {"a": 5.878, "b": 6.726, "c": 7.025, "alpha": 100.94, "beta": 114.12, "gamma": 105.05}, "sites": [["K", "2i", 0.0838, 0.2623, 0.3662], ["Tl", "2i", 0.3944, 0.2554, 0.019], ["Ru", "2i", 0.2588, 0.7848, 0.3139], ["O", "2i", 0.0681, 0.392, 0.7356], ["O", "2i", 0.1328, 0.8738, 0.0854], ["O", "2i", 0.3447, 0.9701, 0.5804], ["O", "2i", 0.4047, 0.5874, 0.2971]], "relaxed_in": "r²SCAN+rVV10", "starting_structure": "a calculated one from the Alexandria database"}, "values": {"filled_shells": {"K 3p": {"electrons_per_atom": 5.9, "centre_eV": -12.67, "lower_mark_eV": -12.8, "upper_mark_eV": -12.6}, "Tl 6s": {"electrons_per_atom": 1.7, "centre_eV": -3.95, "lower_mark_eV": -6.9, "upper_mark_eV": -1.5}, "Tl 6p": {"electrons_per_atom": 0.6, "centre_eV": -3.93, "lower_mark_eV": -6.7, "upper_mark_eV": -0.7}, "Ru 4d": {"electrons_per_atom": 5.5, "centre_eV": -5.28, "lower_mark_eV": -6.8, "upper_mark_eV": -0.6}, "O 2p": {"electrons_per_atom": 4.8, "centre_eV": -3.55, "lower_mark_eV": -6.4, "upper_mark_eV": -1.4}}, "shares_within_0.3_eV_of_the_valence_band_top_percent": {"O 2p": 53, "Ru 4d": 38, "Tl 6p": 4, "Tl 6s": 3, "the rest": 3}, "shares_within_0.3_eV_of_the_conduction_band_bottom_percent": {"Ru 4d": 50, "O 2p": 41, "Tl 6p": 5, "Tl 6s": 1, "the rest": 3}, "shares_of_the_highest_filled_state_percent": {"O 2p": 53, "Ru 4d": 36, "Tl 6s": 4, "Tl 6p": 3, "the rest": 3}, "shares_of_the_lowest_empty_state_percent": {"Ru 4d": 50, "O 2p": 39, "Tl 6p": 7, "Tl 6s": 1, "the rest": 3}}, "ground_state": {"method": "r²SCAN+rVV10", "program": "our DFT code", "energy_above_hull_meV_per_atom": 52, "magnetic_order": "antiferromagnetic"}, "notes_on_the_results": {"notes": ["The highest energy at which K 3p holds most of the states is −12.50 eV, and the next band begins 1.55 eV above that.", "The remaining notes are on the crystal's structure and ground state.", "The crystal's relaxation began in space group P2_1/m with 14 atoms in the primitive cell, and didn't keep that symmetry.", "The pattern of the opposed spins is in doubt, since the order that was lowest in rougher runs seems to lack a change of structure by which the ground state gained."]}, "run_times": {"this_property": ["Our DFT code, r²SCAN+rVV10 single point with density of states (28 atoms, 48 k-points, 486-point k-mesh for the density of states, spin-polarised): 20 min on 16 vCPUs (Intel Xeon)."]}}